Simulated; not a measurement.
{"formula": "NaCd2ScCl8", "space_group": "P2/m", "property": "orbital make-up of the electronic states", "method": {"name": "r²SCAN+rVV10, with Löwdin's projections of the states", "program": "our DFT code", "known_error": "In our tests on 61 crystals, our DFT code and VASP agreed within 0.05 eV on a centre and 1 point on a share nine times in ten, but another choice of orbitals often changes a share by 10 to 60% of itself, and typically moves a centre by 0.1 eV, or by 0.3 for an early metal's d and 0.7 for a metal's p."}, "notes": ["Our DFT code projects the states on free atoms' orbitals, made orthogonal by Löwdin's method, and our own script averages over energy, so counts and shares are approximate.", "A shell's centre is the mean energy of the middle 80% of its filled states, over all its element's atoms, and its marks are the means around their 10% and 90% points. Its count includes its share of the bonds, so a formally empty shell has one too.", "In our tests against measurement (in arXiv:1505.05245 and arXiv:2007.11150), r²SCAN put the d states of Zn and Cd 1.6 to 3.2 eV too high.", "Energies are from the valence-band top, and states are counted down to −17 eV. A shell may have gaps between its marks, so its centre is a mean and needn't be a level. Weight in a distant band can pull a mark far out, and the centre too.", "The shares of the highest filled and the lowest empty state are means over any states that are degenerate with them. Those within 0.3 eV can differ, since a flatter band nearby can outweigh that state.", "The rest of the states lies in shells that aren't named, such as most elements' outer s, or in no orbital, as between the atoms. Most metals' empty p shells aren't projected on, so their neighbours' counts and shares take in part of that weight.", "The d shell of Sc is wide enough to take in part of the neighbours' states, so its weight in the filled states can be too high.", "The remaining notes are on the crystal's structure and ground state.", "The gap of a halide in r²SCAN+rVV10 is typically 25 to 35% too narrow, by our tests."], "values": {"filled_shells": {"Cd 4d": {"electrons_per_atom": 10.0, "centre_eV": -6.48, "lower_mark_eV": -6.7, "upper_mark_eV": -6.0}, "Sc 3d": {"electrons_per_atom": 1.5, "centre_eV": null, "lower_mark_eV": null, "upper_mark_eV": -0.9}, "Cl 3p": {"electrons_per_atom": 5.6, "centre_eV": -1.38, "lower_mark_eV": -3.1, "upper_mark_eV": -0.3}}, "shares_within_0.3_eV_of_the_valence_band_top_percent": {"Cl 3p": 97, "Cd 4d": 2, "the rest": 1}, "shares_within_0.3_eV_of_the_conduction_band_bottom_percent": {"Sc 3d": 74, "Cl 3p": 8, "the rest": 17}, "shares_of_the_highest_filled_state_percent": {"Cl 3p": 96, "Cd 4d": 3, "Sc 3d": 1}, "shares_of_the_lowest_empty_state_percent": {"Sc 3d": 67, "Cl 3p": 4, "the rest": 29}}, "structure": {"cell": {"a": 5.911, "b": 7.814, "c": 6.267, "beta": 90.03}, "sites": [["Na", "1a", 0, 0, 0], ["Cd", "2l", 0.5, 0.245, 0.5], ["Sc", "1b", 0, 0.5, 0], ["Cl", "2m", 0.2629, 0, 0.3453], ["Cl", "2n", 0.2535, 0.5, 0.3319], ["Cl", "4o", 0.2366, 0.2727, 0.8419]], "relaxed_in": "r²SCAN+rVV10", "starting_structure": "a calculated one from the Alexandria database"}, "ground_state": {"method": "r²SCAN+rVV10", "program": "our DFT code", "energy_above_hull_meV_per_atom": 26, "magnetic_order": "none"}, "notes_on_the_results": {"notes": ["Part of Sc 3d lies far down, among the s bands, which pull its lower mark down to −11.0 eV, and can pull its centre too, which comes out at −2.62 eV, so neither is given as a value."]}, "run_times": {"this_property": ["Our DFT code, r²SCAN+rVV10 single point with density of states (12 atoms, 80 k-points, 630-point k-mesh for the density of states): 37 s on 16 vCPUs (Intel Xeon)."]}}